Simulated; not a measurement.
{"property": "capture of carriers at a defect's level", "host": "Hf₀.₅Zr₀.₅O₂ in hafnia's polar orthorhombic form, with Hf and Zr in alternate (001) planes", "formula": "HfZrO4", "space_group": "Pc", "defect": "Al on a site of Hf next to N on a site of O", "symbol": "Al_Hf–N_O", "level": "(+2/+1)", "lies_on": "site 2 of O's 4 kinds (2 Hf and 1 Zr at a mean 2.11 Å in the crystal)", "series": ["Capture at the levels of Al_Hf–N_O in Hf₀.₅Zr₀.₅O₂ in hafnia's polar orthorhombic form, with Hf and Zr in alternate (001) planes", "Capture at the (+2/+1) level of Al_Hf in Hf₀.₅Zr₀.₅O₂ in hafnia's polar orthorhombic form, with Hf and Zr in alternate (001) planes, alone and with a neighbouring defect", "Capture at the (+2/+1) level of N_O in Hf₀.₅Zr₀.₅O₂ in hafnia's polar orthorhombic form, with Hf and Zr in alternate (001) planes, alone and with a neighbouring defect"], "method": "Every value is calculated by DFT, and not measured, in our plane-wave PAW DFT code. Each is under its method's name: the screened hybrid HSE06; DD-r²SCAN, which is r²SCAN with a share of 1/ε∞ = 0.205 of unscreened exact exchange; the middle-range hybrid HISS; or plain r²SCAN, whose gap is too narrow. The cell has 144 sites, on r²SCAN's lattice, with one mean-value k-point and smooth cutoffs centred on 510 eV (HSE06 and HISS) and 540 eV (DD-r²SCAN and r²SCAN). Each charge's start came from a search of many sites, shapes and spins in r²SCAN and HSE06, on an earlier build. HSE06 relaxed those starts. To find two states that a downhill path joins, one charge's structure is then given the other charge and relaxed. Each method relaxed both states at those spins, and followed each along the line through the minima, with closed shells kept unpolarised. Lower electronic states were searched for at both minima's structures, and not at the other points. The points take a looser SCF tolerance than the default, which moved a test's energy by under 0.2 meV. Where the carrier leaves its orbital on the defect, the difference of the two curves is extended as a straight line. Levels have Kumagai and Oba's correction (Phys. Rev. B 89, 195205), and count from that method's own band edges. The ions beyond the cell are added, as a second vibration that a point charge displaces, to the relaxation energies, Huang–Rhys factors, light, barriers and cross-sections. Cross-sections follow Alkauskas, Yan and Van de Walle (Phys. Rev. B 90, 075202), on each method's anharmonic curves. All take HSE06's electron–phonon coupling with the bands within 26 meV of the edge, uncorrected for the cell's charge, and a point charge's Sommerfeld factor at HSE06's harmonic mean mass. That analysis is by our own code. There is no spin–orbit coupling, dispersion term, vibrational entropy or narrowing of the gap by vibrations.", "lab_check": {"result": "This kind missed most of the marks that were set before it was compared with measurements. Only its levels passed. The figures are HSE06's, mostly for Si, Ge and GaN, and no gate oxide or silicon nitride was checked.", "levels": "Passed in HSE06 and DD-r²SCAN, and missed in the other two. 55 of 57 were found, and missed by 0.13 eV on average (10% of the gap), and by up to 0.67. DD-r²SCAN's missed by 0.13, HISS's by 0.18 and r²SCAN's by 0.28. Differences within a host missed by 0.14 eV, which is 90% of their mean size, though those over 0.2 eV had the right sign in 93% of pairs. The only three in oxides (Ga₂O₃ and ZnO) were all about 0.4 eV too shallow (34 to 71% of their depth). HSE06's gaps of GaN and AlN are 8% too narrow, and the other hybrids' 5 to 16% too wide. Oxides' gaps may be further off.", "relaxation_energies": "Missed. 20 were too large by 0.17 eV on average (53% of the measured mean), as an offset and not a factor, and the other hybrids' were larger still. In GaN about 0.07 eV of that comes from how the measured ones are defined. Changes within a host were good to 28%, and those over 0.1 eV had the right sign in 96% of pairs. Ten phonon energies were 37% too low, largely as they leave out the ions beyond the cell.", "light": "Missed. All 16 energies were too low, by 0.45 eV on average (17%; DD-r²SCAN's missed by 12% and HISS's by 11%) and by up to 1.3 in ZnO, though changes over 0.2 eV within a host all had the right sign. Ten widths in GaN were within 11% on average, but their order was unreliable.", "cross_sections": "Missed badly. 30 of 44 got a value. The 16 that release under three times their relaxation energy were off by a median factor of 10, and by up to 10⁵. The other 14 were off by a median factor of about 6,000, and by up to 10¹⁰ or more, nearly all too low, as were all 7 at attractive centres.", "barriers": "Missed. The cross-sections' own had a value for only 11, which missed by 0.02 eV on average, or as much as their size. Of the 16 classical barriers on the curves, 8 were under 0.1 eV, and the rest were 0.12 to 2.3 eV. So a high barrier or a small cross-section here doesn't show that the real capture is slow."}, "known_error": "A random sample, of 69 levels of 25 defects, was repeated in HSE06 in a cell about twice as large, at one k-point. In gaps over 2 eV the levels moved by 0.3% of the gap on average, the relaxation energies by 1.5% of their mean and the barriers by 5% of theirs. In narrower gaps those were 1.3%, 7% and 27%, the last mostly in a few cases. Cross-sections typically moved under twofold, but at worst by over 10⁵ (in Ge). By the later, fuller set of those repeats, about one in nine distances between the minima, and one in seven Huang–Rhys factors, moved by 10% or more. Searching 26 crossings in all coordinates changed their barriers by about 20% of their mean, and lowered 5 by over 0.1 eV. In a small cell, VASP's HSE06 repeated 172 sums of the two relaxation energies to 0.3% of their mean in the wider gaps, and to 0.5% in the narrower. In one more it ended in another electronic state, and was 55% higher. A barrier that rests on an extended curve is rough. Searching 61 defects again, with three times the random moves, found a lower state at 7 of their 183 stable charges (4%).", "definitions": "Q is the mass-weighted distance along the straight line from the higher charge's minimum (x = 0) to the lower's (x = 1). A charge's relaxation energy is its energy at the other's structure above its own minimum. Its phonon energy is from the cell's curvature along Q about that minimum, and its Huang–Rhys factor counts the phonons in its relaxation. A barrier on the curves is the least classical energy at which the two states meet, with the carrier at its band's edge. Tunnelling or a crossing off the line can make a real activation energy far lower, and a repulsive centre's field adds to it. Marcus's is (released − λ)²/4λ, for the mean relaxation energy λ, where the two are within twofold. A capture is inverted if it releases more than the final charge's relaxation energy. Light's energies are vertical ones, between the level and that band's edge. They're given where they lie in the gap and both charges keep the carrier on the defect, and don't show that it glows. A width is at half height, for a Gaussian. It takes one vibration along the line for all those in the cell, and so is narrower than they would give wherever soft and stiff ones both take part. A cross-section is for direct capture by many phonons alone, into one final structure, and is the coefficient over √(3kT/m), with the density-of-states mass. It leaves out capture through excited or hydrogen-like states, other vibrations, Auger capture and light, so a real one can be far larger. The carrier is taken to be in its band, though many oxides trap holes by themselves. A host's atom between the sites, with an empty site beside it, has sometimes just swung aside by about 1 Å, with its bonds whole. A small v is a vacancy.", "notes_with_values_in_HSE06_unless_they_name_another_method": ["In this host HSE06 traps a hole with no defect, about 0.35 eV from its band's edge. So a defect binds one only by as much as its level is deeper than that.", "Some of these results are doubtful; see the notes after them."], "band_gap_eV": {"HSE06": 5.62, "DD-r²SCAN": 6.33, "HISS": 6.49, "r²SCAN": 4.47}, "level_above_valence_band_eV": {"HSE06": 2.13, "DD-r²SCAN": 2.28, "HISS": 2.62, "r²SCAN": 1.19}, "distance_between_the_minima_u½Å": {"HSE06": 5.1, "DD-r²SCAN": 5.07, "HISS": 5.11, "r²SCAN": 5.02}, "longest_move_of_an_atom_Å": {"HSE06": 0.87, "DD-r²SCAN": 0.86, "HISS": 0.87, "r²SCAN": 0.86}, "part_of_each_relaxation_energy_from_ions_beyond_the_cell_eV": 0.29, "states": [{"charge": 2, "net_spin_μB": 0, "structure_in_HSE06": "One N lies between the sites, with 2 O at 1.45 Å, 1 Al at 1.89 Å and 1 Hf at 2.91 Å. One Al lies 0.77 Å from a 7-fold site of Hf, with 4 O at 1.80 to 1.91 Å and 1 N at 1.89 Å. A 3-fold site of O is empty, 1.61 Å from the N and 2.66 Å from the Al. Those two atoms are 1.89 Å apart.", "relaxation_energy_eV": {"HSE06": 2.33, "DD-r²SCAN": 2.36, "HISS": 2.66, "r²SCAN": 1.81}, "phonon_energy_meV": {"HSE06": 86, "DD-r²SCAN": 85, "HISS": 94, "r²SCAN": 76}, "Huang_Rhys_factor": {"HSE06": 27.0, "DD-r²SCAN": 28.0, "HISS": 29.0, "r²SCAN": 24.0}}, {"charge": 1, "net_spin_μB": 1, "structure_in_HSE06": "One N lies between the sites, with 1 O at 1.38 Å, 1 Al at 1.93 Å and 1 Zr at 2.44 Å. One Al lies 0.60 Å from a 7-fold site of Hf, with 4 O at 1.81 to 1.97 Å and 1 N at 1.93 Å. A 3-fold site of O is empty, 1.19 Å from the N and 2.51 Å from the Al. Those two atoms are 1.93 Å apart.", "relaxation_is_a_rough_one_from_an_extended_curve_in": "HSE06, DD-r²SCAN, HISS and r²SCAN", "relaxation_energy_eV": {"HSE06": 4.31, "DD-r²SCAN": 4.53, "HISS": 4.95, "r²SCAN": 3.68}, "phonon_energy_meV": {"HSE06": 38, "DD-r²SCAN": 38, "HISS": 40, "r²SCAN": 37}, "Huang_Rhys_factor": {"HSE06": 110.0, "DD-r²SCAN": 110.0, "HISS": 120.0, "r²SCAN": 96.0}}], "electron_capture": {"reaction": "Al_Hf–N_O(+2) + e⁻ → Al_Hf–N_O(+1)", "centre": "attractive", "energy_released_eV": {"HSE06": 3.49, "DD-r²SCAN": 4.05, "HISS": 3.87, "r²SCAN": 3.28}, "barrier_rests_on_an_extended_curve_in": "HSE06, DD-r²SCAN, HISS and r²SCAN", "barrier_on_the_curves_eV": {"HSE06": 0.09, "DD-r²SCAN": 0.03, "r²SCAN": 0.03}, "Marcus's_barrier_eV": {"HSE06": 0.0, "DD-r²SCAN": 0.03, "HISS": 0.0}, "no_cross_section": "No usable electron–phonon coupling was obtained."}, "hole_capture": {"reaction": "Al_Hf–N_O(+1) + h⁺ → Al_Hf–N_O(+2)", "centre": "repulsive", "energy_released_eV": {"HSE06": 2.13, "DD-r²SCAN": 2.28, "HISS": 2.62, "r²SCAN": 1.19}, "barrier_on_the_curves_eV": {"HSE06": 0.02, "DD-r²SCAN": 0.0, "HISS": 0.0}, "Marcus's_barrier_eV": {"HSE06": 0.11, "DD-r²SCAN": 0.1, "HISS": 0.09}, "no_cross_section": "No usable electron–phonon coupling was obtained."}, "agreement_between_methods": {"the_level_lies": {"in the gap's lower half": "HSE06, DD-r²SCAN, HISS and r²SCAN"}, "the_lower_barrier_on_the_curves_is": {"the hole's": "HSE06 and HISS", "neither, within 0.05 eV or both too high": "DD-r²SCAN", "the electron's": "r²SCAN"}, "the_electron's_capture_is": {"not inverted": "HSE06, DD-r²SCAN, HISS and r²SCAN"}, "the_hole's_capture_is": {"not inverted": "HSE06, DD-r²SCAN, HISS and r²SCAN"}, "range_of_λ_among_the_hybrids_as_percent_of_its_mean": 14}, "atoms_in_HSE06": {"orbital_that_takes_the_carrier": "By Löwdin's projections at x = 0.5 and one k-point, which can make like atoms differ, it has 55% on N1 (mostly p), 18% on O2 (mostly p) and 10% on O1 (mostly p), and 1% on the half of the atoms that is furthest from the defect.", "bonds_and_near_distances_that_change_most_Å_from_+2_to_+1": ["O2–N1 1.455 → 2.833", "Zr1–N1 3.300 → 2.439", "Zr2–N1 3.047 → 3.672", "O1–Zr1 3.315 → 2.952", "Zr4–O2 2.258 → 2.010", "O2–Zr2 2.132 → 1.949"], "columns": "atom | place at x = 0, in Å from the defect's middle | move to x = 1, in Å | moments at x = 0 and 1, in μB | Bader charges likewise", "nearest_atoms": ["N1 | 0.57 0.40 0.31 | -0.17 0.11 -0.84 | 0.00 0.70 | -0.37 -0.63", "Al1 | 0.10 -1.42 0.20 | 0.01 0.17 0.00 | 0.00 0.03 | 2.56 2.56", "O1 | 1.87 0.42 -0.34 | -0.10 0.10 -0.26 | 0.00 0.14 | -0.95 -0.91", "O2 | 0.83 0.48 1.74 | -0.06 -0.12 0.53 | 0.00 0.02 | -0.95 -1.30", "O3 | -1.13 -1.74 1.47 | 0.00 0.05 -0.04 | 0.00 0.00 | -1.49 -1.49", "O4 | 1.27 -2.06 -1.06 | -0.01 0.04 -0.01 | 0.00 0.01 | -1.49 -1.49", "O5 | -1.33 -1.67 -1.03 | -0.02 -0.02 -0.02 | 0.00 0.01 | -1.48 -1.46", "O6 | 1.40 -2.06 1.44 | -0.02 0.06 -0.04 | 0.00 0.00 | -1.47 -1.48", "O7 | -1.35 3.10 -1.03 | -0.01 0.02 0.01 | 0.00 0.00 | -1.41 -1.40", "Hf1 | -2.55 2.08 0.33 | -0.01 0.02 -0.01 | 0.00 0.00 | 2.76 2.75", "Zr1 | -0.04 2.10 -2.45 | 0.03 -0.07 0.06 | 0.00 0.01 | 2.72 2.71", "O8 | -3.18 0.37 -0.51 | 0.00 0.00 0.00 | 0.00 0.00 | -1.38 -1.38", "O9 | -1.83 1.01 1.97 | -0.02 0.01 -0.01 | 0.00 0.00 | -1.36 -1.36", "O10 | -0.65 -3.99 -0.47 | -0.02 -0.03 -0.03 | 0.00 0.00 | -1.39 -1.38", "O11 | 0.74 0.33 -3.00 | 0.06 0.00 -0.14 | 0.00 0.03 | -1.35 -1.34", "Zr2 | -0.13 2.08 2.75 | 0.02 -0.07 0.03 | 0.00 0.01 | 2.76 2.73", "Zr3 | -2.71 -0.66 -2.32 | 0.00 -0.01 -0.01 | 0.00 0.00 | 2.75 2.74", "Zr4 | 2.52 -0.68 2.69 | -0.06 0.06 0.05 | 0.00 0.00 | 2.76 2.74", "Zr5 | -2.74 4.39 -2.29 | 0.01 -0.02 0.00 | 0.00 0.00 | 2.75 2.75"]}, "curves_in_HSE06": {"columns": "x | Q in u½Å | the cell's energy in eV above its own minimum, of Al_Hf–N_O(+2) | of Al_Hf–N_O(+1). Brackets mark a point that the curve leaves out, as one charge's electrons are changing their state there or before it, and a dash one that wasn't obtained.", "points": ["-0.26 | -1.34 | 2.678 | –", "-0.21 | -1.08 | 1.455 | –", "-0.15 | -0.78 | 0.620 | –", "-0.12 | -0.62 | 0.356 | (3.604)", "0.00 | 0.00 | 0.000 | (3.205)", "0.12 | 0.64 | 0.181 | (2.957)", "0.25 | 1.28 | 0.517 | 2.248", "0.38 | 1.91 | 0.857 | 1.518", "0.50 | 2.55 | 1.160 | 0.958", "0.62 | 3.19 | 1.423 | 0.546", "0.75 | 3.83 | 1.648 | 0.251", "0.88 | 4.46 | 1.846 | 0.066", "1.00 | 5.10 | 2.043 | 0.000", "1.19 | 6.05 | 2.427 | 0.165", "1.35 | 6.87 | 2.975 | 0.629", "1.50 | 7.67 | 3.804 | 1.429", "1.66 | 8.46 | 5.012 | 2.632"]}, "host_crystal": {"primitive_cell_Å": ["0.0000 5.0511 0.0000", "-0.0077 0.0000 5.0781", "5.2654 0.0000 -0.0080"], "supercell_matrix": [[-2, 1, -1], [1, -2, -1], [-1, -2, 1]], "nearest_image_Å": 12.5, "means_over_directions_in_r²SCAN": {"optical_permittivity": 4.88, "static_permittivity": 23.6, "mean_longitudinal_optical_phonon_meV": 83}, "masses_of_one_band_and_valley_in_HSE06": {"electron": {"density_of_states": 1.8, "harmonic_mean": 1.8}, "hole": {"density_of_states": 2.5, "harmonic_mean": 1.7}}}, "notes_on_the_results": {"notes_with_values_in_HSE06_unless_they_name_another_method": ["In Al_Hf–N_O(+2), N has left its site.", "Al_Hf–N_O(+2) is never the lowest charge (a negative U), by at least 0.03 eV: +3 and +1 are equal at 2.10 eV from the valence band's edge.", "At the other charge's structure Al_Hf–N_O(+2) has a lower electronic state than the one whose values are given: by 0.27 eV in HSE06 (net spin 2 μB), 0.44 eV in DD-r²SCAN (net spin 2 μB), 0.42 eV in HISS (net spin 2 μB) and 0.27 eV in r²SCAN (net spin 2 μB).", "This Al_Hf–N_O(+1) lies 0.05 eV above the lowest that was found at that charge. The level between the two charges' lowest states is at 2.07 eV from the valence band's edge.", "In Al_Hf–N_O(+1), N has left its site.", "In HSE06, DD-r²SCAN and HISS the carrier changes its orbital on the defect between the minima. The curves keep to one orbital, so barriers beyond that change are less sure.", "In HSE06, DD-r²SCAN, HISS and r²SCAN an atom moves by over 0.6 Å, so one straight vibration describes the change only roughly."]}, "run_times": ["HSE06 relaxation and search for lower electronic states in our DFT code, 3 runs (144 atoms): 29 to 74 s each on one H100.", "HSE06 in our DFT code: both charges' relaxations, the points of both curves, and the searches for lower electronic states (144 atoms): 358 s on one H100.", "HSE06 relaxation of the perfect supercell, and band edges in the primitive cell, in our DFT code (144 atoms): 24 s on one H200.", "HSE06 electron–phonon couplings with the band edges in our DFT code (144 atoms): 65 s on one H100.", "DD-r²SCAN in our DFT code: both charges' relaxations, the points of both curves, and the searches for lower electronic states (144 atoms): 404 s on one H100.", "DD-r²SCAN relaxation of the perfect supercell, and band edges in the primitive cell, in our DFT code (144 atoms): 24 s on one H200.", "HISS in our DFT code: both charges' relaxations, the points of both curves, and the searches for lower electronic states (144 atoms): 383 s on one H100.", "HISS relaxation of the perfect supercell, and band edges in the primitive cell, in our DFT code (144 atoms): 34 s on one H200.", "r²SCAN in our DFT code: both charges' relaxations, the points of both curves, and the searches for lower electronic states (144 atoms): 1,079 s on 32 vCPUs (Intel Xeon 6975P-C).", "r²SCAN relaxation of the perfect supercell, and band edges in the primitive cell, in our DFT code (144 atoms): 17 s on 32 vCPUs (AMD EPYC)."]}